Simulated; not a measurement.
{"title": "Infrared bands of the groups that end fluorinated α-Al₂O₃(0001), with 15.3 bridging F per nm²", "sort": "a face's ending", "surface": "fluorinated α-Al₂O₃(0001), with 15.3 bridging F per nm²", "series": [{"series": "faces that are ended with F", "what_changes": "the surface", "here": "fluorinated α-Al₂O₃(0001), with 15.3 bridging F per nm²"}], "method": {"structures": "The slab was cut from the bulk crystal, with 4 Al–O₃–Al layers, of which the lowest is held. Each outer Al and its three O were replaced by three F. Its back has the same ending, which is held too. r²SCAN+rVV10 in our DFT code relaxed the slab. The periodic cell is 12.58 by 12.58 Å at 120°, with about 10 Å of vacuum along z. For this record each method relaxed all but the 28 held atoms again, in that same cell, by our quasi-Newton optimiser on VASP's forces, to 0.015 eV/Å unless a doubt says otherwise.", "dft": "Plane-wave PAW DFT in VASP 6.6.1, with a cutoff of 520 eV, the Γ point alone, Gaussian smearing of 0.01 eV, a dipole correction, and no spin unless a note says so. A value is r²SCAN+rVV10's unless it names another method.", "vibrations": "Each method's force constants are from central differences of its forces, at ±0.03 Å, or ±0.015 Å for an H on C, N, O, F or another H. Only the atoms whose positions are listed move: the top's ending groups, and usually the atoms that hold them. The others are held in place, and atoms that a translation of the slab relates share their constants.", "bands": "A band gathers nearby modes with one assignment, and gives their summed intensity and their mean wavenumber, weighted by the intensities of r²SCAN+rVV10's modes. Another method's modes, and those with every moving H replaced by D, are matched by overlap, and left out where that is poor. Modes under 300 cm⁻¹ aren't given, nor the slab's own, nor most that are dark because like groups move out of phase. A band's coupling is the kinetic energy that the held neighbours would have as free masses, as a share of its own. It's stated from 4%, where the band is less sure, and the band is left out from 8%, or from 30% for a ligand's own motion. Some that are given still lie among the slab's own phonons, and would mix with them.", "assignments": "Our code makes the assignments, by each bond's share of the potential energy and the bends' kinetic energies. Shares are rough for bends, and for bonds in a ring or a bridge, so a name with a share under half is unsure too. “On” lists a group's bonded neighbours, and a dash says nothing of a bond's order. Symmetric and antisymmetric compare a bridge's bonds to like atoms, and otherwise the like bonds of the atom that is named first. A skeletal bend changes the directions of the named atom's bonds to heavy atoms. Its share is scaled down above 1100 cm⁻¹, where such motion is mostly recoil. A force constant is the Cartesian one between the bond's two atoms, along the bond, and not a valence one.", "intensities": "An intensity is the usual double-harmonic one, per mole of cells, for only the named directions of the field. The normal one is from the slope of the whole cell's dipole, so it includes the slab's screening, and is that for a field in the vacuum. The in-plane one sums both directions, from PBEsol's Born charges by perturbation theory, with no dipole correction. These are rough on so few k-points, and what their sum misses zero by is taken off the slab's own heavy atoms."}, "known_errors": ["Against 27 measured bands of groups on oxides and nitrides, mostly as powders or films, r²SCAN+rVV10's wavenumbers (with anharmonicity for stretches of H, and otherwise harmonic) are a median 1.5% off, or 27 cm⁻¹, with 11 too high. 25 are within 6%, and the worst is 9% off. Of 24 differences of 20 cm⁻¹ or more between like bands, 19 have the right sign, and their median error is 60%. 2 more measured bands couldn't be matched with a calculated one. 1 hadn't finished, and couldn't turn the verdict. That missed our marks, which were a median of 2.5%, nine in ten within 6%, four signs in five, and differences to 50%.", "Intensities weren't checked on surfaces. In 21 measured bands of 8 small gases, r²SCAN+rVV10's are a median 18% off, and lie between 0.7 and 1.6 times the measured ones, which are themselves unsure by 10 to 20%.", "On 10 structures, letting one more shell of atoms move moved the bands above 1200 cm⁻¹ by a median of under 0.1% (at most 0.9%), and moved or split the lower ones by a median 0.7% (at most 7.4%). The former's intensities of over 10 km/mol changed by a median of under 1% (at most 87%).", "On 10 structures, a cutoff of 800 eV with finer grids (or on a metal a finer k-mesh and semicore shells) moved the bands above 1200 cm⁻¹ by a median 0.4% (at most 0.9%), and moved or split the lower ones by a median 0.2% (at most 2.1%). The former's intensities of over 10 km/mol changed by a median 3% (at most 25%).", "Wavenumbers are unscaled, and are for this one structure at rest, with its periodic images moving in phase. Overtones, Fermi resonances, line widths, temperature, other conformers and sites, and coupling to groups that are held are all left out."], "on_this_surface": {"moving_atoms": "Al₁₄F₂₁", "modes_given": "31 of 105", "bands": [{"assignment": "symmetric Al–F stretch of F on two Al", "at": "F106 F107 F108 F109 F110 F111 F112 F113 F114 F115 F116 F117 F118 F119 F120 F121 F122 F123 F124 F125 F126", "share_percent": 73, "mixed_with": "skeletal bend at Al on three F and three O (17%)", "coupling_percent": 6, "modes": 1, "harmonic_per_cm": {"r²SCAN+rVV10": 744, "rev-vdW-DF2": 725, "PBEsol": 726}, "normal_intensity_km_per_mol": {"r²SCAN+rVV10": 740, "rev-vdW-DF2": 680, "PBEsol": 660}, "in_plane_intensity_km_per_mol": {"PBEsol": 0.0}, "bond_Å": {"r²SCAN+rVV10": 1.78, "rev-vdW-DF2": 1.793, "PBEsol": 1.788}, "force_constant_eV_per_Å2": 11.1}, {"assignment": "Al–F stretch of F on two Al", "at": "F106 F107 F108 F109 F110 F111 F112 F113 F114 F115 F116 F117 F118 F119 F120 F121 F122 F123 F124 F125 F126", "share_percent": 71, "mixed_with": "symmetric Al–F stretch of F on two Al (10%); motion of the slab's own bonds (8%)", "modes": 20, "harmonic_per_cm": {"r²SCAN+rVV10": 651, "rev-vdW-DF2": 635, "PBEsol": 636}, "range_per_cm": [641, 710], "normal_intensity_km_per_mol": {"r²SCAN+rVV10": 0.0, "rev-vdW-DF2": 0.0, "PBEsol": 0.0}, "in_plane_intensity_km_per_mol": {"PBEsol": 2000}, "bond_Å": {"r²SCAN+rVV10": 1.759, "rev-vdW-DF2": 1.771, "PBEsol": 1.766}, "force_constant_eV_per_Å2": 12.6}, {"assignment": "antisymmetric Al–F stretch of F on two Al", "at": "F109 F112 F119 F121 F122", "share_percent": 66, "mixed_with": "Al–F stretch of F on two Al (17%)", "modes": 2, "harmonic_per_cm": {"r²SCAN+rVV10": 584, "rev-vdW-DF2": 565, "PBEsol": 568}, "range_per_cm": [572, 584], "normal_intensity_km_per_mol": {"r²SCAN+rVV10": 65, "rev-vdW-DF2": 58, "PBEsol": 57}, "in_plane_intensity_km_per_mol": {"PBEsol": 0.0}, "bond_Å": {"r²SCAN+rVV10": 1.815, "rev-vdW-DF2": 1.83, "PBEsol": 1.823}, "force_constant_eV_per_Å2": 8.5}, {"assignment": "antisymmetric Al–F stretch of F on two Al", "at": "F106 F107 F108 F109 F110 F111 F112 F113 F114 F115 F116 F117 F118 F119 F120 F121 F122 F123 F124 F125 F126", "share_percent": 57, "mixed_with": "motion of the slab's own bonds (20%); skeletal bend at Al on three F and three O (15%)", "coupling_percent": 4, "modes": 8, "harmonic_per_cm": {"r²SCAN+rVV10": 504, "rev-vdW-DF2": 490, "PBEsol": 491}, "range_per_cm": [503, 511], "normal_intensity_km_per_mol": {"r²SCAN+rVV10": 0.0, "rev-vdW-DF2": 0.0, "PBEsol": 0.0}, "in_plane_intensity_km_per_mol": {"PBEsol": 6500}, "bond_Å": {"r²SCAN+rVV10": 1.816, "rev-vdW-DF2": 1.831, "PBEsol": 1.824}, "force_constant_eV_per_Å2": 8.4}], "strongest_left_out_for_their_coupling": ["skeletal bend at Al on three F and three O"], "agreement": "rev-vdW-DF2's wavenumbers lie a mean 2.8% below r²SCAN+rVV10's, and it agrees on the order of 5 of 5 pairs of bands 20 to 200 cm⁻¹ apart. PBEsol's wavenumbers lie a mean 2.5% below r²SCAN+rVV10's, and it agrees on the order of 5 of 5 pairs of bands 20 to 200 cm⁻¹ apart.", "positions_Å": "Al92 10.78 2.07 9.91; Al93 14.37 5.19 9.91; Al94 9.88 6.74 9.91; Al95 8.98 11.41 9.91; Al96 17.97 8.30 9.91; Al97 13.47 9.85 9.91; Al98 6.29 3.63 9.91; Al99 16.17 3.11 10.22; Al100 11.68 4.67 10.22; Al101 15.27 7.78 10.22; Al102 10.78 9.33 10.22; Al103 14.37 12.45 10.22; Al104 6.29 10.89 10.22; Al105 7.19 6.22 10.22; F106 15.68 4.58 11.06; F107 10.65 3.51 11.06; F108 13.19 4.36 11.06; F109 9.75 8.18 11.06; F110 15.14 1.96 11.06; F111 14.24 6.62 11.06; F112 11.19 6.13 11.06; F113 7.80 10.58 11.06; F114 15.89 12.14 11.06; F115 16.79 7.47 11.06; F116 5.26 9.74 11.06; F117 12.29 9.02 11.06; F118 13.34 11.29 11.06; F119 10.29 10.80 11.06; F120 5.80 12.36 11.06; F121 14.78 9.25 11.06; F122 6.70 7.69 11.06; F123 17.68 2.80 11.06; F124 13.89 13.91 11.06; F125 8.70 5.91 11.06; F126 6.16 5.07 11.06"}, "run_times": ["r²SCAN+rVV10 relaxation in VASP, after a rough warm-up in PBEsol (126 atoms): 2,182 s on 32 vCPUs (AMD EPYC).", "r²SCAN+rVV10 force constants and dipole derivatives by finite differences in VASP, after a rough warm-up in PBEsol, 3 runs (126 atoms): 1,381 to 2,459 s each on 32 vCPUs (AMD EPYC).", "rev-vdW-DF2 relaxation in VASP, after a rough warm-up in PBEsol (126 atoms): 2,402 s on 16 vCPUs (AMD EPYC).", "rev-vdW-DF2 force constants and dipole derivatives by finite differences in VASP, after a rough warm-up in PBEsol, 3 runs (126 atoms): 1,678 to 2,587 s each on 16 vCPUs (AMD EPYC).", "PBEsol relaxation in VASP, after a rough warm-up in PBEsol (126 atoms): 1,647 s on 16 vCPUs (AMD EPYC).", "PBEsol force constants and dipole derivatives by finite differences in VASP, after a rough warm-up in PBEsol, 3 runs (126 atoms): 456 to 948 s each on 16 vCPUs (AMD EPYC).", "PBEsol Born charges by perturbation theory in VASP, after a rough warm-up in PBEsol (126 atoms): 3,658 s on 16 vCPUs (Intel Xeon)."]}